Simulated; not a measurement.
{"property": "how strain changes a hop's barrier", "host": "bixbyite In2O3", "formula": "In2O3", "defect": "Sc on a site of In paired with a vacancy of In", "symbol": "Sc_In–v_In", "method": "Plane-wave PAW DFT in our DFT code, in a supercell of 160 sites with one k-point away from Γ, Gaussian smearing of 0.01 eV and no symmetry, at 0 K and without vibrations, dispersion or spin–orbit coupling. The starts are the lowest form and the highest saddle of the lowest path for long-range travel that a search with elastic bands had found in r²SCAN, without strain and with an older build. That path keeps the vacancy within 5.0 Å of the guest. r²SCAN relaxed the atoms to 0.005 eV/Å without strain, and to 0.01 at each strain of the series. The saddle, to twice those forces, came from a minimum-mode search that tested its curvature and order once but not its ends, and was mostly followed by relaxations across that mode and our own Newton steps along it. HSE06 and PBEsol each moved the atoms again, without strain. Each method has its own lattice and elastic constants, and its cutoff's middle is 570 eV in r²SCAN, 510 eV in HSE06 and 510 eV in PBEsol. Each relaxed cell was searched for lower electronic states. A strained one starts from the unstrained structure and magnetic order, so another form may come lower under strain. Dipoles come from the stress less the perfect supercell's, averaged over the defect's own symmetry. Charged formation energies have Kumagai and Oba's correction, with r²SCAN's static permittivity and its slope in the strain. Their dipoles take the band edge's own slope, in place of the program's estimated offset. A barrier is a plain difference of energies.", "known_error": "This kind missed its check against measurements. The main methods missed five measured migration volumes, all small, by 93% of their mean size on average. Only one was in a host with a gap, germanium, where r²SCAN has the right sign but over twice the size. No saddle's anisotropy was checked. A migration volume can depend on the supercell's size, mostly in oxides and Ge. In r²SCAN a larger supercell changed 13 of 77 migration volumes by over 10% and 0.5 Å³, with a median of 19% among those. Ten of them were among the 32 in oxides, and two among the five in Ge.", "definitions": "Strain and stress are positive in tension. The conventional cell's a lies along x and its b in the plane of x and y, and tensors are listed as xx, yy, zz, yz, xz and xy. The elastic dipole is minus the formation energy's slope in the strain, with the atoms' chemical potentials fixed. The relaxation volume is that energy's slope in the pressure, where 1 Å³ is 6.24 meV/GPa. It's the crystal's change of volume at a fixed number of sites. An atom's listed neighbours are only its nearest, and may leave out bonds that are over about a tenth longer. So these volumes and the series leave out the new site that a vacancy's atom may take elsewhere, which its formation volume and enthalpy would include. A charged defect's values depend on where its electrons go, and have the Fermi level tied to the valence band's top unless they name the conduction band. Where a strain splits either edge, dipoles and slopes take its mean. The barrier is the saddle's energy over the lowest form's, which needn't lie beside it, and leaves out the defect's formation. The migration dipole is the saddle's less the mean over the lowest form's orientations, and a positive migration volume means that pressure raises the barrier. Under biaxial strain the crystal is a film on the named plane with a free face, and under uniaxial stress a bar along the named direction with free sides, both by linear elasticity. Slopes are for the printed orientation under each equivalent plane or direction. The series takes at each sign the one that lowers the energy most, as if the defect could turn, and does so for the form and the saddle separately, so it gives the easiest copy of this hop, which needn't be enough for long-range travel. The barrier's slopes hold only while a strain splits the lowest form's orientations by less than kT.", "notes": ["Another saddle on the path lay within 0.15 eV of this one, and could become the highest under strain.", "Another form lay within 0.15 eV of the lowest, and could fall below it under strain.", "This charge needn't be the stable one at a given Fermi level.", "In r²SCAN the correction for the charge's images gives +3 Å³ of the relaxation volume of the lowest form, which is less sure for that.", "In r²SCAN the correction for the charge's images gives +3 Å³ of the relaxation volume of the saddle, which is less sure for that."], "host_crystal": {"space_group": "Ia-3", "a_b_c_Å": {"r²SCAN": [10.157, 10.157, 10.157], "HSE06": [10.139, 10.139, 10.139], "PBEsol": [10.161, 10.161, 10.161]}, "volume_per_atom_Å3": {"r²SCAN": 13.1, "HSE06": 13.03, "PBEsol": 13.11}, "bulk_modulus_GPa": {"r²SCAN": 169, "HSE06": 171, "PBEsol": 159}, "elastic_constants_in_r²SCAN_GPa": {"C11": 254, "C12": 127, "C44": 65}, "band_gap_eV": {"r²SCAN": 1.67, "HSE06": 2.64, "PBEsol": 1.04}, "gap_under_pressure_meV_per_GPa": {"r²SCAN": 33.7, "HSE06": 37.1, "PBEsol": 33.1}}, "lowest_form": {"charge": -3, "net_spin_μB": 0, "structure_in_r²SCAN": {"point_group_within_0.1_Å": "1", "in_words": "One Sc has 6 O at 1.99 to 2.29 Å, and lies on a site of In, which in the perfect crystal has 6 neighbours at a mean 2.19 Å. A site of In, which in the perfect crystal has 6 neighbours at a mean 2.18 Å, is empty, with 6 O at 2.44 to 2.51 Å from its middle. The host's other largest moves are O by 0.36 Å and O by 0.33 Å.", "nearest_atoms_Å": ["Sc 1.24 0.01 -1.08", "O -0.02 -1.44 -0.59", "O 0.27 1.56 -0.13", "O 0.20 0.88 -2.71", "O 2.42 -0.94 -2.64", "O 2.94 1.31 -0.34", "O 2.55 -1.41 0.13", "O 0.35 -1.16 2.54", "O -2.83 1.13 -0.38", "O -2.71 -1.61 2.23", "O -2.39 1.45 2.69"]}, "Bader_charges_and_volumes_in_r²SCAN": "Sc +2.10 e and 8.9 Å³; the perfect host's In +1.96 e and 12.3 Å³; the perfect host's O -1.30 e and 13.6 Å³", "elastic_dipole_eV": {"r²SCAN": [6.8, 5.0, 6.2, 2.3, 1.9, 2.1], "HSE06": [8.4, 6.7, 7.8, 2.2, 1.7, 1.9], "PBEsol": [5.6, 3.7, 5.0, 2.0, 1.6, 1.7]}, "relaxation_volume_Å3": {"r²SCAN": 5.7, "HSE06": 7.2, "PBEsol": 4.8}, "relaxation_volume_with_the_Fermi_level_at_the_conduction_band_Å3": {"r²SCAN": -10.5, "HSE06": -10.7, "PBEsol": -11.1}}, "saddle": {"charge": -3, "net_spin_μB": 0, "structure_in_r²SCAN": {"point_group_within_0.1_Å": "1", "in_words": "One Sc has 6 O at 2.00 to 2.20 Å, and lies on a site of In, which in the perfect crystal has 6 neighbours at a mean 2.19 Å. One O has 1 In at 1.98 Å, 1 Sc at 2.00 Å and 1 In at 2.15 Å, and lies 0.55 Å from a site of O, which in the perfect crystal has 4 neighbours at a mean 2.19 Å. One In lies between the sites, with 2 O at 1.94 to 1.98 Å and 1 O at 2.15 Å. A site of In, which in the perfect crystal has 6 neighbours at a mean 2.19 Å, is empty, with 6 O at 2.21 to 2.56 Å from its middle. A site of In, which in the perfect crystal has 6 neighbours at a mean 2.19 Å, is empty, with 3 O at 2.20 to 2.24 Å, 1 O at 2.44 Å and 2 O at 2.64 Å from its middle. The host's other largest moves are O by 0.45 Å.", "nearest_atoms_Å": ["O 0.05 -1.05 -0.24", "In -0.71 0.77 -0.44", "Sc 1.17 -1.52 1.34", "O -0.57 2.65 -0.03", "O 0.13 -0.18 2.52", "In -1.42 -1.72 -1.66", "O 2.33 -2.47 -0.20", "O -2.64 -0.12 -0.75", "O -0.35 -2.87 2.05", "O 2.39 -2.92 2.52", "O 2.77 -0.17 2.02", "O 2.38 2.24 -0.53", "O -2.39 2.31 2.09", "O 2.44 -0.10 -2.61", "O -0.54 -0.16 -2.86", "O -0.09 2.82 -3.03", "O -2.92 -0.62 2.25"]}, "Bader_charges_and_volumes_in_r²SCAN": "Sc +2.11 e and 8.7 Å³; O -1.27 e and 14.9 Å³; In +1.85 e and 16.1 Å³", "elastic_dipole_eV": {"r²SCAN": [5.9, 14.8, 3.1, -1.2, 1.9, -0.2], "HSE06": [8.4, 17.6, 5.6, -1.1, 1.9, -0.2], "PBEsol": [4.5, 12.6, 1.9, -1.0, 1.8, -0.3]}, "relaxation_volume_Å3": {"r²SCAN": 7.5, "HSE06": 9.9, "PBEsol": 6.4}, "relaxation_volume_with_the_Fermi_level_at_the_conduction_band_Å3": {"r²SCAN": -8.7, "HSE06": -7.9, "PBEsol": -9.5}}, "hop": {"largest_moves_between_its_ends": "In by (-2.1, -0.3, 2.4) Å", "barrier_eV": {"r²SCAN": 2.27, "HSE06": 2.23, "PBEsol": 2.09}, "migration_dipole_eV": {"r²SCAN": [0.0, 8.9, -2.8, -1.2, 1.9, -0.2], "HSE06": [0.9, 10.0, -2.0, -1.1, 1.9, -0.2], "PBEsol": [-0.2, 7.9, -2.8, -1.0, 1.8, -0.3]}, "migration_volume_Å3": {"r²SCAN": 1.9, "HSE06": 2.8, "PBEsol": 1.7}, "slopes_of_the_barrier": {"meV_per_%_of_biaxial_strain": {"(0 0 1)": {"r²SCAN": -117, "HSE06": -128, "PBEsol": -105}, "(0 1 0)": {"r²SCAN": 117, "HSE06": 109, "PBEsol": 109}, "(1 0 0)": {"r²SCAN": -61, "HSE06": -72, "PBEsol": -53}}, "meV_per_%_of_strain_under_uniaxial_stress": {"[1 1 0], [0 1 -1]": {"r²SCAN": -37, "HSE06": -40, "PBEsol": -31}, "[1 -1 0]": {"r²SCAN": -42, "HSE06": -45, "PBEsol": -39}, "[1 0 -1]": {"r²SCAN": 66, "HSE06": 62, "PBEsol": 60}, "[1 0 1]": {"r²SCAN": 14, "HSE06": 11, "PBEsol": 13}, "[0 1 1]": {"r²SCAN": -4, "HSE06": -9, "PBEsol": -5}}}, "classical_rates_with_an_assumed_prefactor_of_1e13_per_s": {"at_400_°C": {"log10_of_hops_per_s": {"r²SCAN": -4.0, "HSE06": -3.7, "PBEsol": -2.6}, "factor_at_1_GPa_of_pressure": {"r²SCAN": 0.81, "HSE06": 0.74, "PBEsol": 0.84}, "range_of_the_methods_in_decades": 1.3}}}, "agreement_of_the_methods": "Each of the defect's volumes and slopes has 3 methods. Of the 13 that aren't close to zero, they agree on every sign, and their range is a median 22% of the largest size. With r²SCAN in VASP at 600 eV, on the same lattice, elastic constants and k-points, the migration volume is 1.9 Å³ against 1.9, which differs by 0% of the host's volume per atom. Its dipole's components change by up to 0.0 eV and its principal values by 0.0, of at most 9.0.", "series_in_r²SCAN": {"hydrostatic_pressure": {"volume_change_%": [-1.5, 0.0, 1.5], "pressure_GPa": [2.63, 0.0, -2.44], "lowest_form": {"mean_distance_from_Sc_to_its_4_nearest_O_Å": [2.075, 2.084, 2.092], "mean_distance_from_an_empty_site_of_In_to_its_neighbours_Å": [2.436, 2.47, 2.502]}, "saddle": {"mean_distance_from_Sc_to_its_6_nearest_O_Å": [2.119, 2.129, 2.14], "mean_distance_from_an_empty_site_of_In_to_its_neighbours_less_any_that_has_left_its_site_Å": [2.356, 2.378, 2.401]}, "barrier_eV": [2.287, 2.265, 2.227]}, "biaxial_strain_on_(0 0 1)_unless_another_is_named": {"strain_%": [-2.0, -1.0, 0.0, 1.0, 2.0], "stress_GPa": [-5.35, -2.6, 0.0, 2.47, 4.81], "volume_change_per_unit_strain": 1.0, "lowest_form": {"plane": ["(1 0 0)", "(1 0 0)", null, "(0 1 0)", "(0 1 0)"], "mean_distance_from_Sc_to_its_4_nearest_O_Å": [2.065, 2.074, 2.084, 2.086, 2.089], "mean_distance_from_an_empty_site_of_In_to_its_neighbours_Å": [2.43, 2.45, 2.47, 2.494, 2.518]}, "saddle": {"plane": ["(0 1 0)", "(0 1 0)", null, "(0 0 1)", "(0 0 1)"], "mean_distance_from_Sc_to_its_6_nearest_O_Å": [2.116, 2.122, 2.129, 2.136, 2.143], "mean_distance_from_an_empty_site_of_In_to_its_neighbours_less_any_that_has_left_its_site_Å": [2.345, 2.361, 2.378, 2.392, 2.405]}, "barrier_eV": [2.065, 2.164, 2.265, 2.168, 2.074]}, "uniaxial_stress_along_[1 1 0]_unless_another_is_named": {"strain_%": [-1.0, 0.0, 1.0], "stress_GPa": [-1.76, 0.0, 1.7], "volume_change_per_unit_strain": 0.34, "lowest_form": {"direction": ["[0 1 -1]", null, "[1 0 1]"], "mean_distance_from_Sc_to_its_4_nearest_O_Å": [2.082, 2.084, 2.084], "mean_distance_from_an_empty_site_of_In_to_its_neighbours_Å": [2.464, 2.47, 2.479]}, "saddle": {"direction": ["[1 0 -1]", null, "[1 -1 0]"], "mean_distance_from_Sc_to_its_6_nearest_O_Å": [2.128, 2.129, 2.131], "mean_distance_from_an_empty_site_of_In_to_its_neighbours_less_any_that_has_left_its_site_Å": [2.372, 2.378, 2.383]}, "barrier_eV": [2.237, 2.265, 2.253]}}, "run_times": ["r²SCAN relaxation and search for lower states of the perfect supercell, in our DFT code (160 atoms): 91 s on 16 vCPUs (AMD EPYC).", "r²SCAN relaxation and search for lower states, in our DFT code (159 atoms): 480 s on 16 vCPUs (Intel Xeon).", "r²SCAN relaxations and searches for lower states under strain of the perfect supercell, in our DFT code, 8 runs (160 atoms): 141 to 301 s each on 16 vCPUs (AMD EPYC).", "r²SCAN relaxations and searches for lower states under strain, in our DFT code (159 atoms): 993 s on 16 vCPUs (AMD EPYC).", "r²SCAN saddle search and search for lower states, in our DFT code (159 atoms): 562 s on 16 vCPUs (AMD EPYC).", "r²SCAN saddle searches and searches for lower states under strain, in our DFT code (159 atoms): 3,072 s on 16 vCPUs (Intel Xeon).", "HSE06 relaxation and search for lower states of the perfect supercell, in our DFT code (160 atoms): 33 s on one H200.", "HSE06 relaxation and search for lower states, in our DFT code (159 atoms): 35 s on one H100.", "HSE06 saddle search and search for lower states, in our DFT code (159 atoms): 31 s on one H100.", "PBEsol relaxation and search for lower states of the perfect supercell, in our DFT code (160 atoms): 94 s on 8 vCPUs (AMD EPYC).", "PBEsol relaxation and search for lower states, in our DFT code (159 atoms): 160 s on 8 vCPUs (AMD EPYC).", "PBEsol saddle search and search for lower states, in our DFT code (159 atoms): 201 s on 8 vCPUs (AMD EPYC)."]}